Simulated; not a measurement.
{"formula": "Ca2Al2Hf2O9", "space_group": "Pbcn", "property": "spin–orbit splittings at the band edges", "method": {"name": "r²SCAN with spin–orbit coupling", "program": "dft", "known_error": "In our tests on 11 semiconductors with no atom heavier than tellurium, r²SCAN's split-off energies were typically 5% under the measured ones (in Carrier and Wei, arXiv:cond-mat/0403409), while its gaps are usually too narrow, and its spin splittings have had only one test against measurement (Sakano et al., arXiv:1205.3005)."}, "notes": ["The bands, and so the gap, were made self-consistent with spin–orbit coupling, with no atom moved.", "The crystal has an inversion, which with time reversal keeps every level twofold, so no band's spins are split.", "Coordinates of k are in the reciprocal axes of the conventional cell.", "The remaining notes are on the crystal's structure and ground state.", "The gap in r²SCAN is typically 20 to 30% too narrow, by our tests."], "structure": {"cell": {"a": 9.074, "b": 5.53, "c": 14.904}, "sites": [["Ca", "8d", 0.0643, 0.1392, 0.1442], ["Al", "8d", 0.1586, 0.3073, 0.528], ["Hf", "8d", 0.1537, 0.3587, 0.8326], ["O", "4c", 0, 0.4816, 0.25], ["O", "8d", 0.0125, 0.2318, 0.9266], ["O", "8d", 0.1636, 0.3108, 0.4095], ["O", "8d", 0.1645, 0.0309, 0.7724], ["O", "8d", 0.2279, 0.4227, 0.0723]], "relaxed_in": "r²SCAN", "starting_structure": "a guess, made by putting other elements into another crystal's structure, and relaxing or resizing it with learned potentials"}, "values": {"r²SCAN_gap_without_the_coupling_eV": 5.74, "r²SCAN_gap_with_the_coupling_eV": 5.73, "valence_top_at": "Γ", "conduction_bottom_at": "near k = (0, 0.4, 0)", "valence_spin_splitting_meV": 0, "valence_spin_splitting_coefficient_α_eV_Å": 0, "conduction_spin_splitting_meV": 0, "conduction_spin_splitting_coefficient_α_eV_Å": 0}, "ground_state": {"method": "r²SCAN", "program": "dft", "energy_above_hull_meV_per_atom": 0, "magnetic_order": "none"}, "notes_on_the_results": {"notes": ["Without the coupling, neither edge is a threefold level that lies clear of the other bands, so no split-off energy is given."]}, "run_times": {"this_property": ["r²SCAN+SOC single point with band energies (60 atoms, 12 k-points, with a search for the band edges over many further k-points): 67 s on 16 vCPUs (AMD EPYC)."]}}